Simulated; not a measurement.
{"series": "On ZnF₂(110), one Zn atom takes one I after another", "what_changes": "their number", "about": "These values are gathered from the members' own records, and the series may have further members that aren't given here. A pair of members is compared in the methods that have both. The methods disagree on it if two put it in opposite orders, each by more than any stated margin, and it's otherwise too close to tell if one is within that margin. Signs are counted likewise. A percentage is null where the mean size is within the margin. Agreement between methods doesn't show that they're right.", "quantities": [{"quantity": "the energy to take up the last ligand from its acid, in eV", "methods_and_checks": ["A model of a step in thermal atomic layer etching. Materials and reagents are varied systematically, so this pair needn't be a known or workable etch. Each value is the energy of its equation's right side less the left, so a large positive one is a very unfavourable step. What isn't in square brackets is a gas. Each gas is the one written molecule, though some would condense or form dimers, as those of Al and Ga do strongly. Plane-wave PAW DFT, with no zero-point terms. Learned potentials proposed the structures, r²SCAN+rVV10 converged them, and any other method is a single point on those. RPBE has no dispersion term, so can put a state that dispersion binds, as it does a large adsorbed molecule, far too high. This sort missed our check against the temperatures at which chlorosilanes and TiCl₄ begin to etch fluoride powders, which tests only an order. Over 17 cases, the energy of an atom's whole removal from one flat face in r²SCAN+rVV10 put 28 of 38 like pairs (74%) in the measured order, where the mark was 75% and chance gives 50%. Those cases rest on seven slabs, and no other ligand or sort of surface was tested. With two or more ligands on the atom, one search alone can miss a far lower form. "], "members": [{"member": "1", "note": "[surface] + HI → [Zn with 1 I] + HF.", "r²SCAN+rVV10": -0.47, "HSE06-D3(BJ)": -0.62, "rev-vdW-DF2": -0.5, "RPBE": -0.2, "ωB97M-V": -0.49}, {"member": "2", "note": "[Zn with 1 I] + HI → [Zn with 2 I] + HF. By a learned potential, the surface with 2 I on its Zn atom and 2 F fewer is metastable by about 0.2 eV.", "r²SCAN+rVV10": -0.19, "HSE06-D3(BJ)": -0.33, "rev-vdW-DF2": -0.16, "RPBE": 0.31, "ωB97M-V": -0.2}], "agreement": {"margin": 0.03, "all methods but RPBE": {"on_each_member's_sign": {"agree": 2, "disagree": 0}, "on_each_pair's_order": {"agree": 1, "disagree": 0}}, "all methods": {"on_each_member's_sign": {"agree": 1, "disagree": 1}, "on_each_pair's_order": {"agree": 1, "disagree": 0}}, "HSE06-D3(BJ) against r²SCAN+rVV10": {"on_each_member's_sign": {"agree": 2, "disagree": 0}, "on_each_pair's_order": {"agree": 1, "disagree": 0}, "mean_difference": -0.145, "mean_absolute_difference_as_percent_of_the_mean_size": 43.9, "mean_absolute_difference_in_changes_between_members_as_percent_of_their_mean_size": 3.6}, "rev-vdW-DF2 against r²SCAN+rVV10": {"on_each_member's_sign": {"agree": 2, "disagree": 0}, "on_each_pair's_order": {"agree": 1, "disagree": 0}, "mean_difference": 0.0, "mean_absolute_difference_as_percent_of_the_mean_size": 9.1, "mean_absolute_difference_in_changes_between_members_as_percent_of_their_mean_size": 21.4}, "ωB97M-V against r²SCAN+rVV10": {"on_each_member's_sign": {"agree": 2, "disagree": 0}, "on_each_pair's_order": {"agree": 1, "disagree": 0}, "mean_difference": -0.015, "mean_absolute_difference_as_percent_of_the_mean_size": 4.5, "mean_absolute_difference_in_changes_between_members_as_percent_of_their_mean_size": 3.6}, "RPBE against r²SCAN+rVV10": {"on_each_member's_sign": {"agree": 1, "disagree": 1}, "on_each_pair's_order": {"agree": 1, "disagree": 0}, "mean_difference": 0.385, "mean_absolute_difference_as_percent_of_the_mean_size": 116.7, "mean_absolute_difference_in_changes_between_members_as_percent_of_their_mean_size": 82.1}}}, {"quantity": "the energy for the atom to leave with its ligands, in eV", "methods_and_checks": ["A model of a step in thermal atomic layer etching. Materials and reagents are varied systematically, so this pair needn't be a known or workable etch. Each value is the energy of its equation's right side less the left, so a large positive one is a very unfavourable step. What isn't in square brackets is a gas. Each gas is the one written molecule, though some would condense or form dimers, as those of Al and Ga do strongly. Plane-wave PAW DFT, with no zero-point terms. Learned potentials proposed the structures, r²SCAN+rVV10 converged them, and any other method is a single point on those. RPBE has no dispersion term, so can put a state that dispersion binds, as it does a large adsorbed molecule, far too high. This sort missed our check against the temperatures at which chlorosilanes and TiCl₄ begin to etch fluoride powders, which tests only an order. Over 17 cases, the energy of an atom's whole removal from one flat face in r²SCAN+rVV10 put 28 of 38 like pairs (74%) in the measured order, where the mark was 75% and chance gives 50%. Those cases rest on seven slabs, and no other ligand or sort of surface was tested. With two or more ligands on the atom, one search alone can miss a far lower form. "], "members": [{"member": "1", "note": "[Zn with 1 I] → [vacancy] + ZnFI. In r²SCAN+rVV10 the vacancy can heal by 0.7 eV.", "r²SCAN+rVV10": 3.56, "HSE06-D3(BJ)": 3.17, "rev-vdW-DF2": 2.72, "RPBE": 1.13, "ωB97M-V": 3.38}, {"member": "2", "note": "[Zn with 2 I] → [vacancy] + ZnI₂. By a learned potential, the surface with 2 I on its Zn atom and 2 F fewer is metastable by about 0.2 eV. In r²SCAN+rVV10 the vacancy can heal by 0.7 eV.", "r²SCAN+rVV10": 2.85, "HSE06-D3(BJ)": 2.48, "rev-vdW-DF2": 2.05, "RPBE": -0.02, "ωB97M-V": 2.66}], "agreement": {"margin": 0.03, "all methods but RPBE": {"on_each_member's_sign": {"agree": 2, "disagree": 0}, "on_each_pair's_order": {"agree": 1, "disagree": 0}}, "all methods": {"on_each_member's_sign": {"agree": 1, "disagree": 0, "too_close_to_tell": 1}, "on_each_pair's_order": {"agree": 1, "disagree": 0}}, "HSE06-D3(BJ) against r²SCAN+rVV10": {"on_each_member's_sign": {"agree": 2, "disagree": 0}, "on_each_pair's_order": {"agree": 1, "disagree": 0}, "mean_difference": -0.38, "mean_absolute_difference_as_percent_of_the_mean_size": 11.9, "mean_absolute_difference_in_changes_between_members_as_percent_of_their_mean_size": 2.8}, "rev-vdW-DF2 against r²SCAN+rVV10": {"on_each_member's_sign": {"agree": 2, "disagree": 0}, "on_each_pair's_order": {"agree": 1, "disagree": 0}, "mean_difference": -0.82, "mean_absolute_difference_as_percent_of_the_mean_size": 25.6, "mean_absolute_difference_in_changes_between_members_as_percent_of_their_mean_size": 5.6}, "ωB97M-V against r²SCAN+rVV10": {"on_each_member's_sign": {"agree": 2, "disagree": 0}, "on_each_pair's_order": {"agree": 1, "disagree": 0}, "mean_difference": -0.185, "mean_absolute_difference_as_percent_of_the_mean_size": 5.8, "mean_absolute_difference_in_changes_between_members_as_percent_of_their_mean_size": 1.4}, "RPBE against r²SCAN+rVV10": {"on_each_member's_sign": {"agree": 1, "disagree": 0, "too_close_to_tell": 1}, "on_each_pair's_order": {"agree": 1, "disagree": 0}, "mean_difference": -2.65, "mean_absolute_difference_as_percent_of_the_mean_size": 82.7, "mean_absolute_difference_in_changes_between_members_as_percent_of_their_mean_size": 62.0}}}, {"quantity": "the energy of the whole removal from this site, in eV", "methods_and_checks": ["A model of a step in thermal atomic layer etching. Materials and reagents are varied systematically, so this pair needn't be a known or workable etch. Each value is the energy of its equation's right side less the left, so a large positive one is a very unfavourable step. What isn't in square brackets is a gas. Each gas is the one written molecule, though some would condense or form dimers, as those of Al and Ga do strongly. Plane-wave PAW DFT, with no zero-point terms. Learned potentials proposed the structures, r²SCAN+rVV10 converged them, and any other method is a single point on those. RPBE has no dispersion term, so can put a state that dispersion binds, as it does a large adsorbed molecule, far too high. This sort missed our check against the temperatures at which chlorosilanes and TiCl₄ begin to etch fluoride powders, which tests only an order. Over 17 cases, the energy of an atom's whole removal from one flat face in r²SCAN+rVV10 put 28 of 38 like pairs (74%) in the measured order, where the mark was 75% and chance gives 50%. Those cases rest on seven slabs, and no other ligand or sort of surface was tested. With two or more ligands on the atom, one search alone can miss a far lower form. "], "members": [{"member": "1", "note": "[surface] + HI → [vacancy] + ZnFI + HF. In r²SCAN+rVV10 the vacancy can heal by 0.7 eV.", "r²SCAN+rVV10": 3.09, "HSE06-D3(BJ)": 2.55, "rev-vdW-DF2": 2.22, "RPBE": 0.93, "ωB97M-V": 2.89}, {"member": "2", "note": "[surface] + 2 HI → [vacancy] + ZnI₂ + 2 HF. In r²SCAN+rVV10 the vacancy can heal by 0.7 eV.", "r²SCAN+rVV10": 2.19, "HSE06-D3(BJ)": 1.54, "rev-vdW-DF2": 1.39, "RPBE": 0.09, "ωB97M-V": 1.97}], "agreement": {"margin": 0.03, "all methods but RPBE": {"on_each_member's_sign": {"agree": 2, "disagree": 0}, "on_each_pair's_order": {"agree": 1, "disagree": 0}}, "all methods": {"on_each_member's_sign": {"agree": 2, "disagree": 0}, "on_each_pair's_order": {"agree": 1, "disagree": 0}}, "HSE06-D3(BJ) against r²SCAN+rVV10": {"on_each_member's_sign": {"agree": 2, "disagree": 0}, "on_each_pair's_order": {"agree": 1, "disagree": 0}, "mean_difference": -0.595, "mean_absolute_difference_as_percent_of_the_mean_size": 22.5, "mean_absolute_difference_in_changes_between_members_as_percent_of_their_mean_size": 12.2}, "rev-vdW-DF2 against r²SCAN+rVV10": {"on_each_member's_sign": {"agree": 2, "disagree": 0}, "on_each_pair's_order": {"agree": 1, "disagree": 0}, "mean_difference": -0.835, "mean_absolute_difference_as_percent_of_the_mean_size": 31.6, "mean_absolute_difference_in_changes_between_members_as_percent_of_their_mean_size": 7.8}, "ωB97M-V against r²SCAN+rVV10": {"on_each_member's_sign": {"agree": 2, "disagree": 0}, "on_each_pair's_order": {"agree": 1, "disagree": 0}, "mean_difference": -0.21, "mean_absolute_difference_as_percent_of_the_mean_size": 8.0, "mean_absolute_difference_in_changes_between_members_as_percent_of_their_mean_size": 2.2}, "RPBE against r²SCAN+rVV10": {"on_each_member's_sign": {"agree": 2, "disagree": 0}, "on_each_pair's_order": {"agree": 1, "disagree": 0}, "mean_difference": -2.13, "mean_absolute_difference_as_percent_of_the_mean_size": 80.7, "mean_absolute_difference_in_changes_between_members_as_percent_of_their_mean_size": 6.7}}}, {"quantity": "the energy of the whole removal from the bulk crystal, in eV", "methods_and_checks": ["A model of a step in thermal atomic layer etching. Materials and reagents are varied systematically, so this pair needn't be a known or workable etch. Each value is the energy of its equation's right side less the left, so a large positive one is a very unfavourable step. What isn't in square brackets is a gas. Each gas is the one written molecule, though some would condense or form dimers, as those of Al and Ga do strongly. Plane-wave PAW DFT, with no zero-point terms. Learned potentials proposed the structures, r²SCAN+rVV10 converged them, and any other method is a single point on those. RPBE has no dispersion term, so can put a state that dispersion binds, as it does a large adsorbed molecule, far too high. This sort missed our check against the temperatures at which chlorosilanes and TiCl₄ begin to etch fluoride powders, which tests only an order. Over 17 cases, the energy of an atom's whole removal from one flat face in r²SCAN+rVV10 put 28 of 38 like pairs (74%) in the measured order, where the mark was 75% and chance gives 50%. Those cases rest on seven slabs, and no other ligand or sort of surface was tested. With two or more ligands on the atom, one search alone can miss a far lower form. "], "members": [{"member": "1", "note": "[Zn's share of the crystal] + HI → ZnFI + HF.", "r²SCAN+rVV10": 1.91, "HSE06-D3(BJ)": 1.54, "rev-vdW-DF2": 1.3, "RPBE": 0.38, "ωB97M-V": 1.76}, {"member": "2", "note": "[Zn's share of the crystal] + 2 HI → ZnI₂ + 2 HF.", "r²SCAN+rVV10": 1.01, "HSE06-D3(BJ)": 0.53, "rev-vdW-DF2": 0.46, "RPBE": -0.47, "ωB97M-V": 0.85}], "agreement": {"margin": 0.03, "all methods but RPBE": {"on_each_member's_sign": {"agree": 2, "disagree": 0}, "on_each_pair's_order": {"agree": 1, "disagree": 0}}, "all methods": {"on_each_member's_sign": {"agree": 1, "disagree": 1}, "on_each_pair's_order": {"agree": 1, "disagree": 0}}, "HSE06-D3(BJ) against r²SCAN+rVV10": {"on_each_member's_sign": {"agree": 2, "disagree": 0}, "on_each_pair's_order": {"agree": 1, "disagree": 0}, "mean_difference": -0.425, "mean_absolute_difference_as_percent_of_the_mean_size": 29.1, "mean_absolute_difference_in_changes_between_members_as_percent_of_their_mean_size": 12.2}, "rev-vdW-DF2 against r²SCAN+rVV10": {"on_each_member's_sign": {"agree": 2, "disagree": 0}, "on_each_pair's_order": {"agree": 1, "disagree": 0}, "mean_difference": -0.58, "mean_absolute_difference_as_percent_of_the_mean_size": 39.7, "mean_absolute_difference_in_changes_between_members_as_percent_of_their_mean_size": 6.7}, "ωB97M-V against r²SCAN+rVV10": {"on_each_member's_sign": {"agree": 2, "disagree": 0}, "on_each_pair's_order": {"agree": 1, "disagree": 0}, "mean_difference": -0.155, "mean_absolute_difference_as_percent_of_the_mean_size": 10.6, "mean_absolute_difference_in_changes_between_members_as_percent_of_their_mean_size": 1.1}, "RPBE against r²SCAN+rVV10": {"on_each_member's_sign": {"agree": 1, "disagree": 1}, "on_each_pair's_order": {"agree": 1, "disagree": 0}, "mean_difference": -1.5, "mean_absolute_difference_as_percent_of_the_mean_size": 103.1, "mean_absolute_difference_in_changes_between_members_as_percent_of_their_mean_size": 5.6}}}, {"quantity": "the energy to take up the last ligand from another reagent, in eV", "methods_and_checks": ["A model of a step in thermal atomic layer etching. Materials and reagents are varied systematically, so this pair needn't be a known or workable etch. Each value is the energy of its equation's right side less the left, so a large positive one is a very unfavourable step. What isn't in square brackets is a gas. Each gas is the one written molecule, though some would condense or form dimers, as those of Al and Ga do strongly. Plane-wave PAW DFT, with no zero-point terms. Learned potentials proposed the structures, r²SCAN+rVV10 converged them, and any other method is a single point on those. RPBE has no dispersion term, so can put a state that dispersion binds, as it does a large adsorbed molecule, far too high. This sort missed our check against the temperatures at which chlorosilanes and TiCl₄ begin to etch fluoride powders, which tests only an order. Over 17 cases, the energy of an atom's whole removal from one flat face in r²SCAN+rVV10 put 28 of 38 like pairs (74%) in the measured order, where the mark was 75% and chance gives 50%. Those cases rest on seven slabs, and no other ligand or sort of surface was tested. With two or more ligands on the atom, one search alone can miss a far lower form. "], "members": [{"member": "1", "note": "[surface] + SiI₄ → [Zn with 1 I] + SiFI₃.", "r²SCAN+rVV10": -1.04, "HSE06-D3(BJ)": -0.99, "rev-vdW-DF2": -1.0, "RPBE": -0.68, "ωB97M-V": -1.07}, {"member": "2", "note": "[Zn with 1 I] + SiI₄ → [Zn with 2 I] + SiFI₃. By a learned potential, the surface with 2 I on its Zn atom and 2 F fewer is metastable by about 0.2 eV.", "r²SCAN+rVV10": -0.76, "HSE06-D3(BJ)": -0.7, "rev-vdW-DF2": -0.66, "RPBE": -0.17, "ωB97M-V": -0.77}], "agreement": {"margin": 0.03, "all methods but RPBE": {"on_each_member's_sign": {"agree": 2, "disagree": 0}, "on_each_pair's_order": {"agree": 1, "disagree": 0}}, "all methods": {"on_each_member's_sign": {"agree": 2, "disagree": 0}, "on_each_pair's_order": {"agree": 1, "disagree": 0}}, "HSE06-D3(BJ) against r²SCAN+rVV10": {"on_each_member's_sign": {"agree": 2, "disagree": 0}, "on_each_pair's_order": {"agree": 1, "disagree": 0}, "mean_difference": 0.055, "mean_absolute_difference_as_percent_of_the_mean_size": 6.1, "mean_absolute_difference_in_changes_between_members_as_percent_of_their_mean_size": 3.6}, "rev-vdW-DF2 against r²SCAN+rVV10": {"on_each_member's_sign": {"agree": 2, "disagree": 0}, "on_each_pair's_order": {"agree": 1, "disagree": 0}, "mean_difference": 0.07, "mean_absolute_difference_as_percent_of_the_mean_size": 7.8, "mean_absolute_difference_in_changes_between_members_as_percent_of_their_mean_size": 21.4}, "ωB97M-V against r²SCAN+rVV10": {"on_each_member's_sign": {"agree": 2, "disagree": 0}, "on_each_pair's_order": {"agree": 1, "disagree": 0}, "mean_difference": -0.02, "mean_absolute_difference_as_percent_of_the_mean_size": 2.2, "mean_absolute_difference_in_changes_between_members_as_percent_of_their_mean_size": 7.1}, "RPBE against r²SCAN+rVV10": {"on_each_member's_sign": {"agree": 2, "disagree": 0}, "on_each_pair's_order": {"agree": 1, "disagree": 0}, "mean_difference": 0.475, "mean_absolute_difference_as_percent_of_the_mean_size": 52.8, "mean_absolute_difference_in_changes_between_members_as_percent_of_their_mean_size": 82.1}}}, {"quantity": "the energy of the whole removal from this site by that reagent, in eV", "methods_and_checks": ["A model of a step in thermal atomic layer etching. Materials and reagents are varied systematically, so this pair needn't be a known or workable etch. Each value is the energy of its equation's right side less the left, so a large positive one is a very unfavourable step. What isn't in square brackets is a gas. Each gas is the one written molecule, though some would condense or form dimers, as those of Al and Ga do strongly. Plane-wave PAW DFT, with no zero-point terms. Learned potentials proposed the structures, r²SCAN+rVV10 converged them, and any other method is a single point on those. RPBE has no dispersion term, so can put a state that dispersion binds, as it does a large adsorbed molecule, far too high. This sort missed our check against the temperatures at which chlorosilanes and TiCl₄ begin to etch fluoride powders, which tests only an order. Over 17 cases, the energy of an atom's whole removal from one flat face in r²SCAN+rVV10 put 28 of 38 like pairs (74%) in the measured order, where the mark was 75% and chance gives 50%. Those cases rest on seven slabs, and no other ligand or sort of surface was tested. With two or more ligands on the atom, one search alone can miss a far lower form. "], "members": [{"member": "1", "note": "[surface] + SiI₄ → [vacancy] + ZnFI + SiFI₃. In r²SCAN+rVV10 the vacancy can heal by 0.7 eV.", "r²SCAN+rVV10": 2.52, "HSE06-D3(BJ)": 2.18, "rev-vdW-DF2": 1.72, "RPBE": 0.45, "ωB97M-V": 2.31}, {"member": "2", "note": "[surface] + 2 SiI₄ → [vacancy] + ZnI₂ + 2 SiFI₃. In r²SCAN+rVV10 the vacancy can heal by 0.7 eV.", "r²SCAN+rVV10": 1.05, "HSE06-D3(BJ)": 0.79, "rev-vdW-DF2": 0.39, "RPBE": -0.88, "ωB97M-V": 0.82}], "agreement": {"margin": 0.03, "all methods but RPBE": {"on_each_member's_sign": {"agree": 2, "disagree": 0}, "on_each_pair's_order": {"agree": 1, "disagree": 0}}, "all methods": {"on_each_member's_sign": {"agree": 1, "disagree": 1}, "on_each_pair's_order": {"agree": 1, "disagree": 0}}, "HSE06-D3(BJ) against r²SCAN+rVV10": {"on_each_member's_sign": {"agree": 2, "disagree": 0}, "on_each_pair's_order": {"agree": 1, "disagree": 0}, "mean_difference": -0.3, "mean_absolute_difference_as_percent_of_the_mean_size": 16.8, "mean_absolute_difference_in_changes_between_members_as_percent_of_their_mean_size": 5.4}, "rev-vdW-DF2 against r²SCAN+rVV10": {"on_each_member's_sign": {"agree": 2, "disagree": 0}, "on_each_pair's_order": {"agree": 1, "disagree": 0}, "mean_difference": -0.73, "mean_absolute_difference_as_percent_of_the_mean_size": 40.9, "mean_absolute_difference_in_changes_between_members_as_percent_of_their_mean_size": 9.5}, "ωB97M-V against r²SCAN+rVV10": {"on_each_member's_sign": {"agree": 2, "disagree": 0}, "on_each_pair's_order": {"agree": 1, "disagree": 0}, "mean_difference": -0.22, "mean_absolute_difference_as_percent_of_the_mean_size": 12.3, "mean_absolute_difference_in_changes_between_members_as_percent_of_their_mean_size": 1.4}, "RPBE against r²SCAN+rVV10": {"on_each_member's_sign": {"agree": 1, "disagree": 1}, "on_each_pair's_order": {"agree": 1, "disagree": 0}, "mean_difference": -2.0, "mean_absolute_difference_as_percent_of_the_mean_size": 112.0, "mean_absolute_difference_in_changes_between_members_as_percent_of_their_mean_size": 9.5}}}]}